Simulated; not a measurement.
{"material": "amorphous Pr₂Si₂O₇ on GaP", "family": "amorphous insulators on silicon, germanium and other cubic channels", "design": {"channel": "GaP", "host": "Pr", "guest": "Si", "share": 0.5, "nitrogen": 0}, "what": "one cell of amorphous Pr₂Si₂O₇", "formula": "Pr18O63Si18", "method": "Quenched from the melt with the learned potential PET-MAD, which also gave the vibrations, and relaxed with its cell in r²SCAN (our DFT code). The gap with vibrations is from one snapshot, so its difference from the gap at rest is noisy. A gap is at Γ. It passes over one filled level for every 20 anions, and up to as many empty ones that are spread over fewer than ten atoms. The optical permittivity is from r²SCAN in VASP.", "check_against_measurements": {"summary": "This method failed its check, against internal photoemission from one group on 12 channels and photoemission from seven groups on silicon. Between channels, a change in the insulator's conduction edge over the channel's valence edge was 0.68 eV off (root mean square), where 0.5 was allowed and predicting no change gives 0.70. A change of insulator was 0.69 eV off for electrons, against 0.64, and 0.87 for holes, against 0.92. Without silica, both were about twice as far off as predicting no change. Against internal photoemission, the conduction edges of insulators other than silica lay 0.5 eV too low on silicon, on average, and 0.5 eV too high on germanium. Barriers for holes were 0.7 eV too high on average, and Al₂O₃'s and HfO₂'s on silicon 0.9 to 2.3 eV too high. Nine of the alloy channels weren't compared, SiGe among them. The channel's gap, which the barrier for electrons subtracts, is unchecked, as are the density, the permittivity and the bonds.", "properties": {}}, "known_limit": "Where our DFT code holds a lanthanide's 4f shell in the core, it uses pslibrary's PAW files with an added f projector. That projector was set by agreement with VASP, so a repeat in VASP isn't wholly independent.", "caveats": ["The learned potential treated Pr as La. DFT has Pr with its 4f shell in the core, so the edges leave out any 4f levels.", "By our own rule, a cell is partly crystallised if its cations' strongest Bragg peak is over half a perfect crystal's. Glassy ones have 0.15 to 0.4 of it, and some lie between.", "The hybrid's gaps of these glasses can miss those of real films by about 2 eV either way. Silica's is 9.9 eV against a measured 8.9 (Afanas'ev and Stesmans, 2000)."], "quench_ps": 13.8, "partly_crystallised": false, "density_g_cm3": 4.649, "optical_permittivity_zz": 3.193, "gap_ev": {"r2scan": 4.697, "hse06": 5.718, "dielectric_dependent_pbe0": 7.056, "dielectric_dependent_pbe0_with_vibrations": 6.758}, "cations": {"Pr": {"anions_around": 7.222, "median_bond_angstrom": 2.492}, "Si": {"anions_around": 4.0, "median_bond_angstrom": 1.629}}, "largest_force_left_ev_angstrom": 0.033, "structure_from_learned_potential": {"lattice_angstrom": [[11.409, 0.0, 0.0], [0.0, 11.409, 0.0], [0.0, 0.0, 11.409]], "sites_fractional": [["Pr", 0.1238, 0.7589, 0.3099], ["O", 0.2641, 0.8689, 0.3906], ["O", 0.8589, 0.248, 0.8396], ["Si", 0.6917, 0.3342, 0.5025], ["Pr", 0.2367, 0.9724, 0.5598], ["Si", 0.9311, 0.9648, 0.2294], ["Si", 0.905, 0.9426, 0.4892], ["Pr", 0.3434, 0.591, 0.5352], ["O", 0.9872, 0.3097, 0.628], ["O", 0.4863, 0.6853, 0.6788], ["O", 0.9403, 0.3212, 0.2718], ["Si", 0.5915, 0.7991, 0.3463], ["O", 0.0752, 0.9868, 0.2407], ["O", 0.7188, 0.3353, 0.3594], ["O", 0.178, 0.5672, 0.9556], ["Si", 0.1149, 0.3602, 0.6477], ["Si", 0.1372, 0.6852, 0.0298], ["O", 0.5983, 0.9358, 0.3792], ["Pr", 0.3584, 0.2811, 0.4565], ["Si", 0.0759, 0.4803, 0.8998], ["O", 0.8795, 0.0381, 0.1237], ["O", 0.0886, 0.782, 0.9388], ["O", 0.3102, 0.2728, 0.8368], ["O", 0.6849, 0.728, 0.8832], ["Si", 0.1645, 0.0952, 0.2088], ["Pr", 0.4035, 0.9883, 0.2945], ["O", 0.4786, 0.6025, 0.8847], ["O", 0.5839, 0.7226, 0.4756], ["Si", 0.6236, 0.5972, 0.9028], ["Pr", 0.6059, 0.0705, 0.551], ["Pr", 0.088, 0.4346, 0.2098], ["O", 0.2399, 0.5751, 0.3085], ["O", 0.1464, 0.4503, 0.5381], ["O", 0.4136, 0.0935, 0.4728], ["Pr", 0.84, 0.4223, 0.7297], ["Pr", 0.8004, 0.6319, 0.4466], ["O", 0.7165, 0.4665, 0.551], ["Pr", 0.452, 0.7389, 0.0809], ["O", 0.1658, 0.8758, 0.7236], ["O", 0.3837, 0.8001, 0.8754], ["Pr", 0.0322, 0.7365, 0.7369], ["O", 0.0515, 0.3844, 0.001], ["O", 0.8672, 0.8522, 0.7989], ["O", 0.4914, 0.9014, 0.6048], ["O", 0.9297, 0.8227, 0.2127], ["Si", 0.2351, 0.1788, 0.7634], ["Si", 0.8126, 0.3752, 0.2584], ["O", 0.1084, 0.2042, 0.137], ["O", 0.7026, 0.7366, 0.2828], ["O", 0.8111, 0.5194, 0.2519], ["O", 0.1185, 0.1336, 0.8315], ["O", 0.296, 0.3776, 0.2053], ["Si", 0.3502, 0.5007, 0.2597], ["O", 0.6654, 0.4924, 0.8207], ["O", 0.7679, 0.2446, 0.5825], ["Si", 0.3954, 0.6851, 0.7951], ["Pr", 0.492, 0.3577, 0.7705], ["O", 0.4892, 0.1661, 0.1491], ["O", 0.4691, 0.7742, 0.2804], ["O", 0.0404, 0.6327, 0.1243], ["O", 0.4623, 0.0562, 0.9344], ["O", 0.8023, 0.9934, 0.5747], ["O", 0.6496, 0.9488, 0.8119], ["O", 0.479, 0.3487, 0.9754], ["O", 0.0056, 0.5676, 0.3802], ["O", 0.6452, 0.5816, 0.0419], ["Si", 0.0597, 0.5666, 0.5104], ["O", 0.2817, 0.6329, 0.7362], ["Pr", 0.9206, 0.1226, 0.6921], ["Pr", 0.308, 0.2445, 0.0378], ["O", 0.1449, 0.678, 0.5272], ["Pr", 0.2335, 0.9397, 0.8969], ["O", 0.4306, 0.5536, 0.1574], ["Pr", 0.5675, 0.3918, 0.1347], ["O", 0.5329, 0.9377, 0.1191], ["O", 0.1231, 0.4228, 0.7749], ["O", 0.0258, 0.0009, 0.5419], ["Si", 0.7306, 0.8318, 0.7906], ["O", 0.5598, 0.2825, 0.515], ["O", 0.7618, 0.3293, 0.1324], ["Si", 0.5894, 0.0696, 0.8596], ["O", 0.382, 0.4192, 0.6155], ["O", 0.6574, 0.1036, 0.9851], ["O", 0.9161, 0.8003, 0.4858], ["O", 0.2361, 0.136, 0.324], ["O", 0.2625, 0.0416, 0.1146], ["O", 0.4302, 0.4635, 0.3706], ["O", 0.9524, 0.5695, 0.6037], ["Pr", 0.9102, 0.2138, 0.0326], ["O", 0.5814, 0.162, 0.7562], ["O", 0.2425, 0.7459, 0.1048], ["Pr", 0.8288, 0.6796, 0.1192], ["O", 0.6932, 0.7802, 0.6615], ["O", 0.2032, 0.2457, 0.6355], ["Si", 0.5392, 0.0656, 0.0629], ["O", 0.9606, 0.5555, 0.8629], ["O", 0.8773, 0.9944, 0.3578], ["Si", 0.5616, 0.7831, 0.6056], ["O", 0.3124, 0.0664, 0.7318]]}, "structure_after_r2scan": {"lattice_angstrom": [[11.878, 0.328, 0.371], [0.328, 11.181, 0.01], [0.371, 0.01, 10.911]], "sites_fractional": [["Pr", 0.1188, 0.7443, 0.3168], ["O", 0.2566, 0.8512, 0.4181], ["O", 0.8688, 0.2556, 0.8487], ["Si", 0.694, 0.3592, 0.4963], ["Pr", 0.1682, 0.9969, 0.5446], ["Si", 0.9397, 0.9437, 0.2009], ["Si", 0.8874, 0.9497, 0.4603], ["Pr", 0.3479, 0.6717, 0.5204], ["O", 0.9772, 0.2925, 0.6279], ["O", 0.4912, 0.7258, 0.6788], ["O", 0.8982, 0.2971, 0.2532], ["Si", 0.6032, 0.808, 0.345], ["O", 0.0727, 0.9575, 0.2412], ["O", 0.6909, 0.3783, 0.345], ["O", 0.1749, 0.5564, 0.9327], ["Si", 0.1003, 0.3293, 0.6498], ["Si", 0.1466, 0.6659, 0.0364], ["O", 0.5905, 0.9501, 0.3667], ["Pr", 0.3621, 0.3232, 0.4885], ["Si", 0.0755, 0.4617, 0.9137], ["O", 0.9185, 0.0121, 0.0765], ["O", 0.0929, 0.7745, 0.9565], ["O", 0.3983, 0.2304, 0.6962], ["O", 0.6411, 0.7397, 0.9082], ["Si", 0.1544, 0.0718, 0.2193], ["Pr", 0.3974, 0.9936, 0.3077], ["O", 0.465, 0.6091, 0.8741], ["O", 0.6221, 0.7481, 0.4862], ["Si", 0.6007, 0.6008, 0.9116], ["Pr", 0.601, 0.0982, 0.5327], ["Pr", 0.0555, 0.4089, 0.2393], ["O", 0.2692, 0.5815, 0.345], ["O", 0.1397, 0.4232, 0.5391], ["O", 0.4285, 0.1332, 0.4461], ["Pr", 0.8476, 0.4376, 0.7495], ["Pr", 0.8159, 0.6462, 0.4325], ["O", 0.7488, 0.4767, 0.5508], ["Pr", 0.441, 0.7302, 0.1019], ["O", 0.0824, 0.9255, 0.738], ["O", 0.3889, 0.8236, 0.9081], ["Pr", 0.0472, 0.7325, 0.7572], ["O", 0.0735, 0.3623, 0.0197], ["O", 0.8578, 0.7625, 0.8658], ["O", 0.5541, 0.9382, 0.6481], ["O", 0.9396, 0.7994, 0.196], ["Si", 0.2921, 0.1543, 0.7316], ["Si", 0.7919, 0.3902, 0.2384], ["O", 0.0925, 0.1889, 0.1634], ["O", 0.7106, 0.7425, 0.2688], ["O", 0.8427, 0.5234, 0.2417], ["O", 0.232, 0.1595, 0.8687], ["O", 0.2503, 0.3762, 0.2268], ["Si", 0.3346, 0.4838, 0.2528], ["O", 0.6622, 0.501, 0.8229], ["O", 0.7653, 0.238, 0.5315], ["Si", 0.4, 0.7249, 0.801], ["Pr", 0.4925, 0.3965, 0.755], ["O", 0.4576, 0.1618, 0.1422], ["O", 0.4786, 0.7646, 0.3128], ["O", 0.058, 0.6038, 0.1354], ["O", 0.4954, 0.0507, 0.9086], ["O", 0.7773, 0.9761, 0.5517], ["O", 0.7155, 0.9525, 0.8365], ["O", 0.4422, 0.3375, 0.9543], ["O", 0.0178, 0.5641, 0.3951], ["O", 0.6041, 0.5742, 0.0552], ["Si", 0.0678, 0.5551, 0.5296], ["O", 0.2803, 0.7242, 0.741], ["Pr", 0.861, 0.1265, 0.6772], ["Pr", 0.2862, 0.2451, 0.0462], ["O", 0.1443, 0.6667, 0.55], ["Pr", 0.2177, 0.9389, 0.8936], ["O", 0.3907, 0.5314, 0.1267], ["Pr", 0.546, 0.3714, 0.1192], ["O", 0.5122, 0.9326, 0.1206], ["O", 0.1084, 0.3988, 0.7791], ["O", 0.9809, 0.0337, 0.5134], ["Si", 0.7375, 0.8087, 0.8235], ["O", 0.5657, 0.3326, 0.5452], ["O", 0.7465, 0.3576, 0.1069], ["Si", 0.6286, 0.0719, 0.8625], ["O", 0.3791, 0.4899, 0.6146], ["O", 0.6533, 0.1089, 0.0087], ["O", 0.9362, 0.8092, 0.4579], ["O", 0.2099, 0.0986, 0.3469], ["O", 0.2552, 0.0293, 0.1146], ["O", 0.4418, 0.4148, 0.3151], ["O", 0.9625, 0.5706, 0.631], ["Pr", 0.9097, 0.2123, 0.0454], ["O", 0.6529, 0.1624, 0.7529], ["O", 0.2388, 0.7262, 0.1161], ["Pr", 0.8545, 0.6718, 0.0811], ["O", 0.7155, 0.7618, 0.6854], ["O", 0.1955, 0.2168, 0.6345], ["Si", 0.526, 0.0598, 0.0563], ["O", 0.9536, 0.5348, 0.9061], ["O", 0.8609, 0.9919, 0.3199], ["Si", 0.5965, 0.8051, 0.6246], ["O", 0.2991, 0.0149, 0.6971]]}, "run_times": ["r²SCAN and HSE06 on the channel's crystal in our DFT code (8 atoms): 15 s on 16 vCPUs (AMD EPYC).", "melt, quench and vibrations of the glass with PET-MAD, 6 runs (99 atoms): 2,233 to 3,428 s each on 4 vCPUs (AMD EPYC).", "r²SCAN relaxation of the glass in our DFT code, 6 runs (99 atoms): 174 to 683 s each on 16 vCPUs (AMD EPYC, Intel Xeon).", "levels of the glass in our DFT code, once with HSE06 and twice with dielectric-dependent PBE0, 6 runs (99 atoms): 172 to 386 s each on 16 vCPUs (AMD EPYC, Intel Xeon).", "melt and quench of the insulator on the channel with PET-MAD, 10 runs (221 atoms): 524 to 1,483 s each on 16 vCPUs (AMD EPYC, Intel Xeon).", "r²SCAN relaxation of the stack in our DFT code, 10 runs (221 atoms): 180 to 525 s each on 16 vCPUs (AMD EPYC, Intel Xeon)."]}